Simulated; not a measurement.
{"formula": "ZnC4N2S4O8F12", "space_group": "P2_1/c", "property": "surface energy and band edges", "of": {"face": "(1 0 0)", "termination": "F, with F at 0.78 Å beneath it as cut"}, "method": {"name": "r²SCAN+rVV10 on a slab, with HSE06 for the band edges that are marked so", "program": "dft", "known_error": "In our tests on ten faces, ionisation energies were on average 0.4 eV off in HSE06 and 0.8 in r²SCAN, and up to 1.1 and 1.7 too low (MgO), and seven faces' affinities 0.3 and 0.4 eV off on average, and up to 0.9 and 1.2; the surface energy is untested."}, "notes": ["Layers, chains or molecules can stay where the learned potential left them, with forces under the limit, so the outer atoms' moves are unsure.", "The cut isn't flat, but goes round some atoms.", "The cut breaks no bond between nearest neighbours.", "The slab is bare and stoichiometric. A learned potential (PET-OMat) chose its cut and starting positions, from which r²SCAN+rVV10 relaxed it, with its middle held. A reconstruction may have been missed.", "The remaining notes are on the crystal's structure and ground state.", "The gap in r²SCAN+rVV10 is typically 20 to 30% too narrow, by our tests."], "caution": "Some of these results are doubtful; see the notes after them.", "structure": {"cell": {"a": 11.306, "b": 5.009, "c": 15.969, "beta": 122.28}, "sites": [["Zn", "2a", 0, 0, 0], ["C", "4e", 0.1792, 0.0479, 0.7772], ["C", "4e", 0.3976, 0.0951, 0.5561], ["N", "4e", 0.2795, 0.0868, 0.6619], ["S", "4e", 0.14, 0.4973, 0.1494], ["S", "4e", 0.3096, 0.1989, 0.1033], ["O", "4e", 0.0182, 0.1706, 0.5862], ["O", "4e", 0.1128, 0.7176, 0.6326], ["O", "4e", 0.1817, 0.11, 0.0121], ["O", "4e", 0.4078, 0.0014, 0.1656], ["F", "4e", 0.0693, -0.0273, 0.7805], ["F", "4e", 0.2065, 0.1966, 0.3017], ["F", "4e", 0.2888, 0.6, 0.3386], ["F", "4e", 0.312, 0.595, 0.9967], ["F", "4e", 0.4306, 0.2438, 0.005], ["F", "4e", 0.5126, 0.511, 0.1306]], "relaxed_in": "r²SCAN+rVV10", "starting_structure": "a measured one from the Crystallography Open Database", "slab": {"atoms": 186, "thickness_A": 28.7, "surface_cell": {"a": 5.01, "b": 15.97, "gamma": 90.0}}}, "values": {"surface_energy_J_per_m2": 0.1, "ionisation_energy_eV": 8.5, "electron_affinity_eV": 2.1, "ionisation_energy_hse06_eV": 9.33, "electron_affinity_hse06_eV": 1.69, "gap_at_face_eV": 6.4, "tensile_surface_stress_averaged_over_directions_N_per_m": 0.0, "outer_atoms_move_out_from_slab_middle_A": {"F": 0.03}}, "ground_state": {"method": "r²SCAN+rVV10", "program": "dft", "energy_above_hull_meV_per_atom": 233, "magnetic_order": "none"}, "notes_on_the_results": {"notes": ["The gap is wider than any in our tests, so the band edges may be off by more than in those.", "The remaining notes are on the crystal's structure and ground state.", "The crystal's relaxation moved far from the starting structure.", "Its volume ends 8% smaller than in the measured structure from which it began. The calculation leaves out thermal and zero-point expansion."]}, "run_times": {"this_property": ["The learned potential PET-OMat, first guess at the structure, which DFT may not use (62 atoms): 19 s on 4 vCPUs (AMD EPYC).", "The learned potential PET-OMat, screening and relaxations of candidate slabs, 4 runs: from 5.3 min (at most 128 atoms, 1 face) to 35 min (at most 200 atoms, 8 faces) on 16 vCPUs (AMD EPYC), summing to 61 min.", "r²SCAN+rVV10 relaxation in a fixed cell, 6 runs (8 k-points, cell with vacuum): from 52 s (62 atoms, 7 steps) to 3.2 min (124 atoms, 16 steps) on 16 vCPUs (AMD EPYC), summing to 11 min.", "r²SCAN+rVV10 single point, 12 runs: from 12 s (62 atoms, 24 k-points) to 94 s (186 atoms, 8 k-points, cell with vacuum) on 16 vCPUs (AMD EPYC), summing to 6.8 min.", "r²SCAN+rVV10 single point with band energies, 5 runs: from 8 s (62 atoms, 8 k-points, bands at 1 k-point) to 5.2 min (186 atoms, 8 k-points, bands at 18 k-points, cell with vacuum) on 16 vCPUs (AMD EPYC), summing to 9.8 min.", "HSE06 single point with band energies (62 atoms, 8 k-points, bands at 1 k-point): 37 s on 32 vCPUs (AMD EPYC).", "HSE06 single point, 3 runs (cell with vacuum): from 58 s (62 atoms, 3 k-points) to 2.6 min (124 atoms, 3 k-points) on 16 vCPUs (AMD EPYC), summing to 5.1 min.", "Together these used 25 vCPU-hours.", "These runs were for 3 cuts of its faces together."]}}